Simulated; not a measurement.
{"series": "A free film of polar orthorhombic (Pca2₁) HfO2 with (100) faces, 2 layers of cations thick, at its crystal's own lattice, with both faces ended alike", "what_changes": "the ending", "about": "These values are gathered from the members' own records, and the series may have further members that aren't given here. A pair of members is compared in the methods that have both. The methods disagree on it if two put it in opposite orders, each by more than any stated margin, and it's otherwise too close to tell if one is within that margin. Signs are counted likewise. A percentage is null where the mean size is within the margin. Agreement between methods doesn't show that they're right.", "quantities": [{"quantity": "the film's gap, in eV", "methods_and_checks": [{"for": ["bare"], "about": "Single points, in VASP unless another code is named, on r²SCAN+rVV10 structures that the learned potential PET-MAD searched, at 0 K with static nuclei. One-shot HSE06 is HSE06's energy and levels on r²SCAN+rVV10's orbitals, without self-consistency. The crystals' ionisation energies in HSE06, one-shot or self-consistent, against 9 from photoemission on oxides and GaN: 7% off on average (our mark is 10%), and 3 are too large in size; the changes between them are 71% off (mark 50%), and 24 of 27 go the right way. This missed our marks. A search with twice the effort, from another seed, found a lower form, by over 0.02 J/m², in 0 of 40 bare films that keep their phase. The largest gain was 0.00 J/m², or 0% of their mean surface energy. The records give the forms so found, but a film with no such start may have missed as much. One-shot gaps are wider than self-consistent ones by 10% in TiO2, 32% in CeO2, and within 5% of them in our other compounds that had both."}, {"for": ["2 × (H2O taken up) on each face"], "about": "Single points, in VASP unless another code is named, on r²SCAN+rVV10 structures that the learned potential PET-MAD searched, at 0 K with static nuclei. One-shot HSE06 is HSE06's energy and levels on r²SCAN+rVV10's orbitals, without self-consistency. The crystals' ionisation energies in HSE06, one-shot or self-consistent, against 9 from photoemission on oxides and GaN: 7% off on average (our mark is 10%), and 3 are too large in size; the changes between them are 71% off (mark 50%), and 24 of 27 go the right way. This missed our marks. A search with twice the effort, from another seed, found a lower form, by over 0.02 J/m², in 3 of 34 films with an ending or moved ions that keep their phase. The largest gain was 0.09 J/m², or 8% of their mean surface energy. The records give the forms so found, but a film with no such start may have missed as much. With hydrogen on the faces, the levels depend on which of several nearly tied arrangements is lowest. In 33 of our first 94 watered films with several forms, those within 0.1 eV of each other differed by over 0.5 eV in the vacuum's step, and by up to 1.9 eV, or 30% of an ionisation energy. One-shot gaps are wider than self-consistent ones by 10% in TiO2, 32% in CeO2, and within 5% of them in our other compounds that had both."}, {"for": ["2 × (O replaced by 2 F) on each face"], "about": "Single points, in VASP unless another code is named, on r²SCAN+rVV10 structures that the learned potential PET-MAD searched, at 0 K with static nuclei. One-shot HSE06 is HSE06's energy and levels on r²SCAN+rVV10's orbitals, without self-consistency. The crystals' ionisation energies in HSE06, one-shot or self-consistent, against 9 from photoemission on oxides and GaN: 7% off on average (our mark is 10%), and 3 are too large in size; the changes between them are 71% off (mark 50%), and 24 of 27 go the right way. This missed our marks. A search with twice the effort, from another seed, found a lower form, by over 0.02 J/m², in 3 of 34 films with an ending or moved ions that keep their phase. The largest gain was 0.09 J/m², or 8% of their mean surface energy. The records give the forms so found, but a film with no such start may have missed as much. One-shot gaps are wider than self-consistent ones by 10% in TiO2, 32% in CeO2, and within 5% of them in our other compounds that had both."}], "members": [{"member": "bare", "note": "It has left its phase, as it was cut.", "r²SCAN+rVV10": 4.65, "one-shot HSE06": 5.9, "HSE06": 5.79}, {"member": "2 × (H2O taken up) on each face", "note": "Its polar shift is only rough, and can be off by up to 40% of the crystal's. It's taken from its middle cations' bonded anions alone, as the film is too thin or too rearranged for their whole cages.", "r²SCAN+rVV10": 5.25, "one-shot HSE06": 6.27, "HSE06": 6.2}, {"member": "2 × (O replaced by 2 F) on each face", "note": "A film that we count as having left this phase is 0.24 J/m² lower in r²SCAN+rVV10. Any faces with which it leaves its phase are passed over, so its faces needn't be those that it has at other thicknesses. Its polar shift is only rough, and can be off by up to 40% of the crystal's. It's taken from its middle cations' bonded anions alone, as the film is too thin or too rearranged for their whole cages.", "r²SCAN+rVV10": 5.54, "one-shot HSE06": 6.86, "HSE06": 6.77}], "agreement": {"margin": 0.05, "all methods": {"on_each_member's_sign": {"agree": 3, "disagree": 0}, "on_each_pair's_order": {"agree": 3, "disagree": 0}}, "one-shot HSE06 against r²SCAN+rVV10": {"on_each_member's_sign": {"agree": 3, "disagree": 0}, "on_each_pair's_order": {"agree": 3, "disagree": 0}, "mean_difference": 1.2, "mean_absolute_difference_as_percent_of_the_mean_size": 23.3, "mean_absolute_difference_in_changes_between_members_as_percent_of_their_mean_size": 33.7}, "HSE06 against r²SCAN+rVV10": {"on_each_member's_sign": {"agree": 3, "disagree": 0}, "on_each_pair's_order": {"agree": 3, "disagree": 0}, "mean_difference": 1.11, "mean_absolute_difference_as_percent_of_the_mean_size": 21.5, "mean_absolute_difference_in_changes_between_members_as_percent_of_their_mean_size": 31.5}}}, {"quantity": "the crystal's ionisation energy through the film's faces, as their mean, in eV", "methods_and_checks": [{"for": ["bare"], "about": "Single points, in VASP unless another code is named, on r²SCAN+rVV10 structures that the learned potential PET-MAD searched, at 0 K with static nuclei. One-shot HSE06 is HSE06's energy and levels on r²SCAN+rVV10's orbitals, without self-consistency. The crystals' ionisation energies in HSE06, one-shot or self-consistent, against 9 from photoemission on oxides and GaN: 7% off on average (our mark is 10%), and 3 are too large in size; the changes between them are 71% off (mark 50%), and 24 of 27 go the right way. This missed our marks. A search with twice the effort, from another seed, found a lower form, by over 0.02 J/m², in 0 of 40 bare films that keep their phase. The largest gain was 0.00 J/m², or 0% of their mean surface energy. The records give the forms so found, but a film with no such start may have missed as much. One-shot gaps are wider than self-consistent ones by 10% in TiO2, 32% in CeO2, and within 5% of them in our other compounds that had both."}, {"for": ["2 × (H2O taken up) on each face"], "about": "Single points, in VASP unless another code is named, on r²SCAN+rVV10 structures that the learned potential PET-MAD searched, at 0 K with static nuclei. One-shot HSE06 is HSE06's energy and levels on r²SCAN+rVV10's orbitals, without self-consistency. The crystals' ionisation energies in HSE06, one-shot or self-consistent, against 9 from photoemission on oxides and GaN: 7% off on average (our mark is 10%), and 3 are too large in size; the changes between them are 71% off (mark 50%), and 24 of 27 go the right way. This missed our marks. A search with twice the effort, from another seed, found a lower form, by over 0.02 J/m², in 3 of 34 films with an ending or moved ions that keep their phase. The largest gain was 0.09 J/m², or 8% of their mean surface energy. The records give the forms so found, but a film with no such start may have missed as much. With hydrogen on the faces, the levels depend on which of several nearly tied arrangements is lowest. In 33 of our first 94 watered films with several forms, those within 0.1 eV of each other differed by over 0.5 eV in the vacuum's step, and by up to 1.9 eV, or 30% of an ionisation energy. One-shot gaps are wider than self-consistent ones by 10% in TiO2, 32% in CeO2, and within 5% of them in our other compounds that had both."}, {"for": ["2 × (O replaced by 2 F) on each face"], "about": "Single points, in VASP unless another code is named, on r²SCAN+rVV10 structures that the learned potential PET-MAD searched, at 0 K with static nuclei. One-shot HSE06 is HSE06's energy and levels on r²SCAN+rVV10's orbitals, without self-consistency. The crystals' ionisation energies in HSE06, one-shot or self-consistent, against 9 from photoemission on oxides and GaN: 7% off on average (our mark is 10%), and 3 are too large in size; the changes between them are 71% off (mark 50%), and 24 of 27 go the right way. This missed our marks. A search with twice the effort, from another seed, found a lower form, by over 0.02 J/m², in 3 of 34 films with an ending or moved ions that keep their phase. The largest gain was 0.09 J/m², or 8% of their mean surface energy. The records give the forms so found, but a film with no such start may have missed as much. One-shot gaps are wider than self-consistent ones by 10% in TiO2, 32% in CeO2, and within 5% of them in our other compounds that had both."}], "members": [{"member": "bare", "note": "It has left its phase, as it was cut."}, {"member": "2 × (H2O taken up) on each face", "note": "Its polar shift is only rough, and can be off by up to 40% of the crystal's. It's taken from its middle cations' bonded anions alone, as the film is too thin or too rearranged for their whole cages.", "r²SCAN+rVV10": 6.1, "one-shot HSE06": 6.85, "HSE06": 6.84}, {"member": "2 × (O replaced by 2 F) on each face", "note": "A film that we count as having left this phase is 0.24 J/m² lower in r²SCAN+rVV10. Any faces with which it leaves its phase are passed over, so its faces needn't be those that it has at other thicknesses. Its polar shift is only rough, and can be off by up to 40% of the crystal's. It's taken from its middle cations' bonded anions alone, as the film is too thin or too rearranged for their whole cages.", "r²SCAN+rVV10": 9.7, "one-shot HSE06": 10.45, "HSE06": 10.58}], "agreement": {"margin": 0.05, "all methods": {"on_each_member's_sign": {"agree": 2, "disagree": 0}, "on_each_pair's_order": {"agree": 1, "disagree": 0}}, "one-shot HSE06 against r²SCAN+rVV10": {"on_each_member's_sign": {"agree": 2, "disagree": 0}, "on_each_pair's_order": {"agree": 1, "disagree": 0}, "mean_difference": 0.75, "mean_absolute_difference_as_percent_of_the_mean_size": 9.5, "mean_absolute_difference_in_changes_between_members_as_percent_of_their_mean_size": 0.0}, "HSE06 against r²SCAN+rVV10": {"on_each_member's_sign": {"agree": 2, "disagree": 0}, "on_each_pair's_order": {"agree": 1, "disagree": 0}, "mean_difference": 0.81, "mean_absolute_difference_as_percent_of_the_mean_size": 10.3, "mean_absolute_difference_in_changes_between_members_as_percent_of_their_mean_size": 3.9}}}, {"quantity": "the mean surface stress, in N/m", "methods_and_checks": [{"for": ["bare"], "about": "Single points, in VASP unless another code is named, on r²SCAN+rVV10 structures that the learned potential PET-MAD searched, at 0 K with static nuclei. One-shot HSE06 is HSE06's energy and levels on r²SCAN+rVV10's orbitals, without self-consistency. It hasn't been checked against measurements. A search with twice the effort, from another seed, found a lower form, by over 0.02 J/m², in 0 of 40 bare films that keep their phase. The largest gain was 0.00 J/m², or 0% of their mean surface energy. The records give the forms so found, but a film with no such start may have missed as much."}, {"for": ["2 × (H2O taken up) on each face", "2 × (O replaced by 2 F) on each face"], "about": "Single points, in VASP unless another code is named, on r²SCAN+rVV10 structures that the learned potential PET-MAD searched, at 0 K with static nuclei. One-shot HSE06 is HSE06's energy and levels on r²SCAN+rVV10's orbitals, without self-consistency. It hasn't been checked against measurements. A search with twice the effort, from another seed, found a lower form, by over 0.02 J/m², in 3 of 34 films with an ending or moved ions that keep their phase. The largest gain was 0.09 J/m², or 8% of their mean surface energy. The records give the forms so found, but a film with no such start may have missed as much."}], "members": [{"member": "bare", "note": "It has left its phase, as it was cut."}, {"member": "2 × (H2O taken up) on each face", "note": "Its polar shift is only rough, and can be off by up to 40% of the crystal's. It's taken from its middle cations' bonded anions alone, as the film is too thin or too rearranged for their whole cages.", "r²SCAN+rVV10": -0.22}, {"member": "2 × (O replaced by 2 F) on each face", "note": "A film that we count as having left this phase is 0.24 J/m² lower in r²SCAN+rVV10. Any faces with which it leaves its phase are passed over, so its faces needn't be those that it has at other thicknesses. Its polar shift is only rough, and can be off by up to 40% of the crystal's. It's taken from its middle cations' bonded anions alone, as the film is too thin or too rearranged for their whole cages.", "r²SCAN+rVV10": 0.0}]}, {"quantity": "the polar shift in the film's middle, as a percentage of the crystal's", "methods_and_checks": [{"for": ["bare"], "about": "Single points, in VASP unless another code is named, on r²SCAN+rVV10 structures that the learned potential PET-MAD searched, at 0 K with static nuclei. One-shot HSE06 is HSE06's energy and levels on r²SCAN+rVV10's orbitals, without self-consistency. It hasn't been checked against measurements. A search with twice the effort, from another seed, found a lower form, by over 0.02 J/m², in 0 of 40 bare films that keep their phase. The largest gain was 0.00 J/m², or 0% of their mean surface energy. The records give the forms so found, but a film with no such start may have missed as much."}, {"for": ["2 × (H2O taken up) on each face"], "about": "Single points, in VASP unless another code is named, on r²SCAN+rVV10 structures that the learned potential PET-MAD searched, at 0 K with static nuclei. One-shot HSE06 is HSE06's energy and levels on r²SCAN+rVV10's orbitals, without self-consistency. It hasn't been checked against measurements. A search with twice the effort, from another seed, found a lower form, by over 0.02 J/m², in 3 of 34 films with an ending or moved ions that keep their phase. The largest gain was 0.09 J/m², or 8% of their mean surface energy. The records give the forms so found, but a film with no such start may have missed as much. With hydrogen on the faces, the levels depend on which of several nearly tied arrangements is lowest. In 33 of our first 94 watered films with several forms, those within 0.1 eV of each other differed by over 0.5 eV in the vacuum's step, and by up to 1.9 eV, or 30% of an ionisation energy."}, {"for": ["2 × (O replaced by 2 F) on each face"], "about": "Single points, in VASP unless another code is named, on r²SCAN+rVV10 structures that the learned potential PET-MAD searched, at 0 K with static nuclei. One-shot HSE06 is HSE06's energy and levels on r²SCAN+rVV10's orbitals, without self-consistency. It hasn't been checked against measurements. A search with twice the effort, from another seed, found a lower form, by over 0.02 J/m², in 3 of 34 films with an ending or moved ions that keep their phase. The largest gain was 0.09 J/m², or 8% of their mean surface energy. The records give the forms so found, but a film with no such start may have missed as much."}], "members": [{"member": "bare", "note": "It has left its phase, as it was cut."}, {"member": "2 × (H2O taken up) on each face", "note": "Its polar shift is only rough, and can be off by up to 40% of the crystal's. It's taken from its middle cations' bonded anions alone, as the film is too thin or too rearranged for their whole cages."}, {"member": "2 × (O replaced by 2 F) on each face", "note": "A film that we count as having left this phase is 0.24 J/m² lower in r²SCAN+rVV10. Any faces with which it leaves its phase are passed over, so its faces needn't be those that it has at other thicknesses. Its polar shift is only rough, and can be off by up to 40% of the crystal's. It's taken from its middle cations' bonded anions alone, as the film is too thin or too rearranged for their whole cages."}]}]}